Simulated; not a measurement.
{"formula": "Ce3Ru2Au2Si4", "space_group": "Immm", "property": "orbital make-up of the electronic states", "method": {"name": "r²SCAN, with Löwdin's projections of the states", "program": "our DFT code", "known_error": "In our tests on 61 crystals, our DFT code and VASP agreed within 0.05 eV on a centre and 1 point on a share nine times in ten, but another choice of orbitals often changes a share by 10 to 60% of itself, and typically moves a centre by 0.1 eV, or by 0.3 for an early metal's d and 0.7 for a metal's p."}, "notes": ["Our DFT code projects the states on free atoms' orbitals, made orthogonal by Löwdin's method, and our own script averages over energy, so counts and shares are approximate.", "A shell's centre is the mean energy of the middle 80% of its filled states, over all its element's atoms, and its marks are the means around their 10% and 90% points. Its count includes its share of the bonds, so a formally empty shell has one too.", "Energies are from the Fermi level, and states are counted down to −12 eV, or −17 for Ce 5d and Si 3p. A shell may have gaps between its marks, so its centre is a mean and needn't be a level. Weight in a distant band can pull a mark far out, and the centre too.", "Densities of states are of both spins, and are converged to about 5%, except beside narrow peaks and in dips. Those at the Fermi level are averaged over about 0.1 eV, so beside a steep edge they take in its tail.", "The rest of the states lies in shells that aren't named, such as most elements' outer s, or in no orbital, as between the atoms. Most metals' empty p shells aren't projected on, so their neighbours' counts and shares take in part of that weight.", "The d shell of Ce is wide enough to take in part of the neighbours' states, so its weight in the filled states and at the Fermi level can be too high.", "These states are calculated without spin–orbit coupling, which would split Au 5d and Ce 4f.", "The remaining notes are on the crystal's structure and ground state.", "r²SCAN leaves the 4f electron of trivalent Ce at the Fermi level, which can make an insulator a metal. A partly filled 4f shell has several states in r²SCAN, and a calculation can end in one that is up to 0.1 eV per atom above the lowest.", "r²SCAN can give a metal moments that are too large, or that the real one lacks, and can choose the wrong order."], "caution": "The crystal's structure or ground state is in some doubt; see the notes after the results.", "structure": {"cell": {"a": 4.236, "b": 4.268, "c": 24.302}, "sites": [["Ce", "2a", 0, 0, 0], ["Ce", "4j", 0.5, 0, 0.3473], ["Ru", "4i", 0, 0, 0.2494], ["Au", "4j", 0.5, 0, 0.1006], ["Si", "4i", 0, 0, 0.4511], ["Si", "4j", 0.5, 0, 0.2046]], "relaxed_in": "r²SCAN", "starting_structure": "a calculated one from the Open Quantum Materials Database"}, "values": {"filled_shells": {"Ce 5d": {"electrons_per_atom": 2.2, "centre_eV": -2.64, "lower_mark_eV": -7.3, "upper_mark_eV": -0.3}, "Ce 4f": {"electrons_per_atom": 1.1, "centre_eV": -0.38, "lower_mark_eV": -2.0, "upper_mark_eV": -0.1}, "Ru 4d": {"electrons_per_atom": 7.5, "centre_eV": -2.55, "lower_mark_eV": -4.9, "upper_mark_eV": -1.0}, "Au 5d": {"electrons_per_atom": 9.5, "centre_eV": -5.53, "lower_mark_eV": -6.5, "upper_mark_eV": -4.1}, "Si 3p": {"electrons_per_atom": 2.9, "centre_eV": -3.18, "lower_mark_eV": -6.1, "upper_mark_eV": -0.8}}, "states_at_the_fermi_level_per_eV_per_atom": 0.57, "mean_states_per_eV_per_atom_in_ranges_from_the_fermi_level": {"−1.5 to 0 eV": 0.78, "−0.3 to 0 eV": 1.08, "0 to 0.3 eV": 0.52, "0 to 1.5 eV": 1.61}, "shares_at_the_fermi_level_percent": {"Ce 4f": 39, "Ce 5d": 28, "Si 3p": 12, "Ru 4d": 10, "Au 5d": 2, "the rest": 8}, "states_at_the_fermi_level_per_eV_per_atom_of_its_element": {"Ce 5d": 0.59, "Ce 4f": 0.83, "Ru 4d": 0.32, "Au 5d": 0.071, "Si 3p": 0.19}}, "ground_state": {"method": "r²SCAN", "program": "our DFT code", "energy_above_hull_meV_per_atom": 0, "magnetic_order": "antiferromagnetic", "kind_of_order_is_decided_in_this_method": false}, "notes_on_the_results": {"notes": ["Within 1.5 eV of the Fermi level the density of states, per eV and atom and averaged over about 0.1 eV, is highest (5.98) at the upper end of that range. Within 1.5 eV of the Fermi level it is lowest (0.50) at +0.15 eV.", "The remaining notes are on the crystal's structure and ground state.", "The magnetic order is undecided, since the lowest states are too close to rank with confidence.", "Spin–orbit coupling takes the ground state's density of states at the Fermi level from 0.57 to 0.41 per eV per atom. So large a change may come from a sharp peak, and is then unreliable."]}, "run_times": {"this_property": ["Our DFT code, r²SCAN single point with density of states, with its SCF unconverged (22 atoms, 405 k-points, 2,048-point k-mesh for the density of states, spin-polarised): 10 min on 16 vCPUs (AMD EPYC).", "Our DFT code, r²SCAN single point with density of states (22 atoms, 405 k-points, 2,048-point k-mesh for the density of states, spin-polarised): 15 min on 32 vCPUs (AMD EPYC).", "Together these used 11 vCPU-hours."]}}